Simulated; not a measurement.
{"series": "Binding of C₂H₈N₂, to give Co(III) with n × ethylenediamine, at a net charge of +3", "what_changes": "the number of ligands, n", "about": "These values are gathered from the members' own records, and the series may have further members that aren't given here. A pair of members is compared in the methods that have both. The methods disagree on it if two put it in opposite orders, each by more than any stated margin, and it's otherwise too close to tell if one is within that margin. Signs are counted likewise. A percentage is null where the mean size is within the margin. Agreement between methods doesn't show that they're right.", "quantities": [{"quantity": "log₁₀ K of binding, with 12 outer waters", "methods_and_checks": ["Single points in def2-TZVPD and SMD water, with any CCSD(T) in a local approximation (DLPNO) and near its basis limit, on B3LYP-D4's structures and vibrations of the lowest forms that a learned potential proposed, at 25 °C. Any CCSD(T) has ωB97M-V's outer waters. All methods share their arrangements, which scatter by about 6 kJ/mol a solute, so small differences between members may be chance. Against 553 binding constants that were measured, or follow from measured constants, ωB97M-V's values with 12 outer waters were 2.5 powers of ten off on average (50% of their mean size), with a mean error of +1.8. The other methods' average misses were: PBE0-D3(BJ) 3.3, r²SCAN-D4 2.9, CCSD(T) 2.5 (on 131). Between like-charged cases that differ only in the ion or the ligand, the 2741 changes were off by 67% of their measured mean size, and 92% of the 1754 of a power of ten or more had the right sign. Within one oxidation state, the 2708 changes were off by 67% of their measured mean size, and 92% of the 1736 of a power of ten or more had the right sign. The check of ωB97M-V, whose marks were 2 powers of ten, 50% and 85%, was missed."], "members": [{"member": "n = 1", "note": "[Co(H₂O)₆]³⁺ + C₂H₈N₂ ⇌ [Co(C₂H₈N₂)(H₂O)₄]³⁺ + 2 H₂O. Its record lists a doubt.", "ωB97M-V": 21.7, "PBE0-D3(BJ)": 23.4, "r²SCAN-D4": 21.8, "CCSD(T)": 25.3}, {"member": "n = 2", "note": "[Co(C₂H₈N₂)(H₂O)₄]³⁺ + C₂H₈N₂ ⇌ [Co(C₂H₈N₂)₂(H₂O)₂]³⁺ + 2 H₂O. Its record lists a doubt.", "ωB97M-V": 19.1, "PBE0-D3(BJ)": 19.9, "r²SCAN-D4": 18.2, "CCSD(T)": 21.0}], "agreement": {"margin": 0.5, "all methods": {"on_each_member's_sign": {"agree": 2, "disagree": 0}, "on_each_pair's_order": {"agree": 1, "disagree": 0}}, "PBE0-D3(BJ) against ωB97M-V": {"on_each_member's_sign": {"agree": 2, "disagree": 0}, "on_each_pair's_order": {"agree": 1, "disagree": 0}, "mean_difference": 1.25, "mean_absolute_difference_as_percent_of_the_mean_size": 6.1, "mean_absolute_difference_in_changes_between_members_as_percent_of_their_mean_size": 34.6}, "r²SCAN-D4 against ωB97M-V": {"on_each_member's_sign": {"agree": 2, "disagree": 0}, "on_each_pair's_order": {"agree": 1, "disagree": 0}, "mean_difference": -0.4, "mean_absolute_difference_as_percent_of_the_mean_size": 2.5, "mean_absolute_difference_in_changes_between_members_as_percent_of_their_mean_size": 38.5}, "CCSD(T) against ωB97M-V": {"on_each_member's_sign": {"agree": 2, "disagree": 0}, "on_each_pair's_order": {"agree": 1, "disagree": 0}, "mean_difference": 2.75, "mean_absolute_difference_as_percent_of_the_mean_size": 13.5, "mean_absolute_difference_in_changes_between_members_as_percent_of_their_mean_size": 65.4}}}, {"quantity": "log₁₀ K of binding, with no outer waters", "methods_and_checks": ["Single points in def2-TZVPD and SMD water, with any CCSD(T) in a local approximation (DLPNO) and near its basis limit, on B3LYP-D4's structures and vibrations of the lowest forms that a learned potential proposed, at 25 °C. Each species' form was chosen by ωB97M-V, allowing for outer waters, and so needn't be its lowest without them, or in another method. Against 553 binding constants that were measured, or follow from measured constants, ωB97M-V's values with no outer waters were 9.3 powers of ten off on average (185% of their mean size), with a mean error of +9.3. The other methods' average misses were: PBE0-D3(BJ) 10.0, r²SCAN-D4 10.1, LC-ωPBE-D3(BJ) 10.4, CCSD(T) 9.1 (on 188). Between like-charged cases that differ only in the ion or the ligand, the 2741 changes were off by 121% of their measured mean size, and 93% of the 1754 of a power of ten or more had the right sign. Within one oxidation state, the 2708 changes were off by 120% of their measured mean size, and 93% of the 1736 of a power of ten or more had the right sign. The check of ωB97M-V, whose marks were 2 powers of ten, 50% and 85%, was missed."], "members": [{"member": "n = 1", "note": "[Co(H₂O)₆]³⁺ + C₂H₈N₂ ⇌ [Co(C₂H₈N₂)(H₂O)₄]³⁺ + 2 H₂O. Its record lists a doubt.", "ωB97M-V": 28.6, "PBE0-D3(BJ)": 30.4, "r²SCAN-D4": 29.3, "LC-ωPBE-D3(BJ)": 32.6, "CCSD(T)": 32.2}, {"member": "n = 2", "note": "[Co(C₂H₈N₂)(H₂O)₄]³⁺ + C₂H₈N₂ ⇌ [Co(C₂H₈N₂)₂(H₂O)₂]³⁺ + 2 H₂O. Its record lists a doubt.", "ωB97M-V": 24.4, "PBE0-D3(BJ)": 26.0, "r²SCAN-D4": 24.8, "LC-ωPBE-D3(BJ)": 28.0, "CCSD(T)": 26.3}], "agreement": {"margin": 0.5, "all methods": {"on_each_member's_sign": {"agree": 2, "disagree": 0}, "on_each_pair's_order": {"agree": 1, "disagree": 0}}, "PBE0-D3(BJ) against ωB97M-V": {"on_each_member's_sign": {"agree": 2, "disagree": 0}, "on_each_pair's_order": {"agree": 1, "disagree": 0}, "mean_difference": 1.7, "mean_absolute_difference_as_percent_of_the_mean_size": 6.4, "mean_absolute_difference_in_changes_between_members_as_percent_of_their_mean_size": 4.8}, "r²SCAN-D4 against ωB97M-V": {"on_each_member's_sign": {"agree": 2, "disagree": 0}, "on_each_pair's_order": {"agree": 1, "disagree": 0}, "mean_difference": 0.55, "mean_absolute_difference_as_percent_of_the_mean_size": 2.1, "mean_absolute_difference_in_changes_between_members_as_percent_of_their_mean_size": 7.1}, "LC-ωPBE-D3(BJ) against ωB97M-V": {"on_each_member's_sign": {"agree": 2, "disagree": 0}, "on_each_pair's_order": {"agree": 1, "disagree": 0}, "mean_difference": 3.8, "mean_absolute_difference_as_percent_of_the_mean_size": 14.3, "mean_absolute_difference_in_changes_between_members_as_percent_of_their_mean_size": 9.5}, "CCSD(T) against ωB97M-V": {"on_each_member's_sign": {"agree": 2, "disagree": 0}, "on_each_pair's_order": {"agree": 1, "disagree": 0}, "mean_difference": 2.75, "mean_absolute_difference_as_percent_of_the_mean_size": 10.4, "mean_absolute_difference_in_changes_between_members_as_percent_of_their_mean_size": 40.5}}}, {"quantity": "the product's shortest bond from the centre to that ligand, in Å", "methods_and_checks": ["B3LYP-D4 in C-PCM water, with no outer waters. Each species' form was chosen by ωB97M-V, allowing for outer waters, and so needn't be its lowest without them, or in another method."], "members": [{"member": "n = 1", "note": "In [Co(C₂H₈N₂)(H₂O)₄]³⁺.", "B3LYP-D4": 1.927}, {"member": "n = 2", "note": "In [Co(C₂H₈N₂)₂(H₂O)₂]³⁺.", "B3LYP-D4": 1.937}]}]}